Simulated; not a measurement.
{"series": "TiCpCl3* → TiCl3* + (Cp)* (Cp is cyclopentadienyl, C5H5) on γ-TiAl(110)", "what_changes": "the layer that covers the face", "about": "These values are gathered from the members' own records, and the series may have further members that aren't given here. A pair of members is compared in the methods that have both. The methods disagree on it if two put it in opposite orders, each by more than any stated margin, and it's otherwise too close to tell if one is within that margin. Signs are counted likewise. A percentage is null where the mean size is within the margin. Agreement between methods doesn't show that they're right.", "quantities": [{"quantity": "the top above the free molecule, in eV", "methods_and_checks": ["Plane-wave PAW DFT. rev-vdW-DF2 made the structures and vibrations, from starts that learned potentials proposed, and r²SCAN+rVV10, optB88-vdW and RPBE are single points on those structures. optB88-vdW is close kin to rev-vdW-DF2, so their agreement shows little. RPBE has no dispersion, so it binds large fragments too weakly, to the slab and to each other. A star marks what is adsorbed. Energies are electronic, with no zero-point energy unless they say so. PET-MAD ran with D3 dispersion. A covered cell keeps its whole layer, and no barrier to getting through that is counted. Against 15 barriers of small molecules on Ru, Rh, Ir and NiAl, derived from measurements (three are those of functionals that match molecular beams, one of them RPBE), the mean absolute error was 0.41 eV (46% of the mean size) in rev-vdW-DF2, 0.50 (55%) in r²SCAN+rVV10, 0.35 (39%) in optB88-vdW and 0.16 (18%) in RPBE. On average rev-vdW-DF2 put the 7 from the gas 0.56 eV (77%) too low, the 5 splittings on the surface 0.29 eV (31%) too low and the 3 recombinations 0.28 eV (22%) too high. In rev-vdW-DF2, 29 differences between them of over 0.2 eV (0.87 on average) were 58% off, and 86% had the right sign. So rev-vdW-DF2 missed our pass mark (0.2 eV and 25%, with differences under 50% off and 85% right in sign). RPBE met it. Trends between faces are barely tested. No measured case had a halogen, a precursor or a large ligand, or was on Mo or a silicide. That check is of clean faces. Among spectators only two values were checked, water's binding among O on Ru and CO's barrier to burning among O on Rh (with 0.44 of a layer, against the measured 0.5), and the mean absolute error was 0.18 eV (20% of the mean size) in rev-vdW-DF2, 0.33 (37%) in r²SCAN+rVV10, 0.18 (21%) in optB88-vdW and 0.27 (30%) in RPBE. These are too few for a pass."], "members": [{"member": "none", "note": "The saddle's mode hardly changes the reacting Ti–C distance, so it's mainly another motion, such as a turn, a slide or an approach to the slab.", "rev-vdW-DF2": 0.08, "r²SCAN+rVV10": 0.19, "optB88-vdW": 0.04, "RPBE": 1.45}, {"member": "CH3CH(CH2)CH3*, 5 in the cell, or 3.7 a nm² (CH3CH(CH2)CH3 is isobutyl, C4H9)", "note": "On the lowest proposed path DFT found no saddle, and its products relaxed straight back to the reactants. The path may rise further, so the barrier is a lower bound for it. Its own record lists doubts. ", "rev-vdW-DF2": 1.14, "r²SCAN+rVV10": 1.13, "optB88-vdW": 1.01, "RPBE": 4.03}, {"member": "C2H5*, 8 in the cell, or 5.8 a nm²", "note": "On the lowest proposed path DFT couldn't converge this step's saddle, so the barrier is only an estimate, which may be too high or too low. Its own record lists doubts. ", "rev-vdW-DF2": 3.29, "r²SCAN+rVV10": 3.44, "optB88-vdW": 3.1, "RPBE": 5.82}, {"member": "H*, 9 in the cell, or 6.6 a nm²", "note": "Its own record lists doubts. ", "optB88-vdW": -0.86, "RPBE": 0.65}, {"member": "Al*, 24 in the cell, or 17.5 a nm²", "note": "The reactants are still whole on both sides of this saddle, so it only changes how they're bound. Its own record lists doubts.", "rev-vdW-DF2": -0.15, "r²SCAN+rVV10": -0.22, "optB88-vdW": -0.23, "RPBE": 1.19}]}]}